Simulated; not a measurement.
{"formula": "RbScGeCl6", "space_group": "P312", "property": "relaxed structure and formation energy", "method": {"name": "r²SCAN+rVV10", "program": "dft"}, "notes": ["A learned potential took the relaxation's first steps, and DFT finished it. No distortion of lower symmetry was looked for, except any that an order of spins or orbitals brings, so the crystal may be unstable against one.", "The hull is built from a list of measured and predicted phases of these elements, in the same method. Most of those were relaxed by a learned potential and then loosely by DFT, which in a few left the potential's cell as it was.", "In our tests the cohesive energies of 22 transition metals missed by 0.4 eV per atom on average, and a compound carries its elements' errors in proportion.", "Our list of phases has no other structure of this formula, so none was compared.", "The gap of a halide in r²SCAN+rVV10 is typically 25 to 35% too narrow, by our tests."], "structure": {"cell": {"a": 6.716, "c": 7.004}, "sites": [["Rb", "1a", 0, 0, 0], ["Sc", "1d", "1/3", "2/3", 0.5], ["Ge", "1f", "2/3", "1/3", 0.5], ["Cl", "6l", 0.0175, 0.38, 0.293]], "relaxed_in": "r²SCAN+rVV10", "before_relaxation": {"source": "a calculated one from the Alexandria database", "space_group": "P312", "cell": {"a": 6.82, "c": 7.263}, "sites": [["Rb", "1a", 0, 0, 0], ["Sc", "1d", "1/3", "2/3", 0.5], ["Ge", "1f", "2/3", "1/3", 0.5], ["Cl", "6l", 0.0187, 0.3833, 0.2992]]}}, "values": {"formation_energy_eV_per_atom": -1.947, "energy_above_hull_meV_per_atom": 39, "cohesive_energy_eV_per_atom": 3.83, "band_gap_eV": 3.4, "gap_is_direct": false, "least_direct_gap_eV": 3.42, "density_g_per_cm3": 2.52, "volume_Å3_per_atom": 30.4, "magnetic_order": "none", "dimensions_of_bonding": 3, "is_polar": false, "nearest_neighbours_Å": {"Sc–Cl": 2.49, "Ge–Cl": 2.65, "Rb–Cl": 3.23}, "neighbours": {"Rb": "6 Cl at 3.23 Å [RbCl₆ octahedron, angles 84 to 99°]", "Sc": "6 Cl at 2.49 Å [ScCl₆ octahedron, angles 85 to 96°]", "Ge": "6 Cl at 2.65 Å [GeCl₆ octahedron, angles 79 to 96°]", "Cl": "1 Sc at 2.49 Å, 1 Ge at 2.65 Å (Sc–Cl–Ge 98°) and 1 Rb at 3.23 Å"}, "shortest_distances_of_other_pairs_Å": {"Sc–Ge": 3.88}, "lowest_mixture_of_other_formulas": [{"formula": "Rb3Sc2Cl9", "space_group": "R-3c", "share_of_atoms": 0.518, "formation_energy_eV_per_atom": -2.495, "structure_is_by_analogy": true}, {"formula": "GeCl4", "space_group": "P2_1/c", "share_of_atoms": 0.278, "formation_energy_eV_per_atom": -1.155, "structure_is_from": "the Materials Project"}, {"formula": "ScCl3", "space_group": "R-3", "share_of_atoms": 0.148, "formation_energy_eV_per_atom": -2.51, "structure_is_from": "the Materials Project"}, {"formula": "Ge", "share_of_atoms": 0.056}], "energy_above_that_mixture_meV_per_atom": 39}, "notes_on_the_results": {"notes": ["Through its 6 Cl, Sc shares edges with 3 Ge. Through its 6 Cl, Ge shares edges with 3 Sc. That count leaves out Rb.", "The formation energy is relative to bcc Rb, hcp Sc (ferromagnetic in r²SCAN+rVV10, unlike the real metal; the moments lower that metal by about 40 meV per Sc atom), diamond Ge and Cl₂ molecules.", "No moments survive from a start with parallel spins.", "The band gap is indirect, from a point near k = (0.67, −0.33, 0.33) to a point near k = (0.33, 0.33, 0.11). The least direct gap lies at a point near k = (0.67, −0.33, 0.25). Here k is in the reciprocal axes of the conventional cell."], "on_the_method": {"known_error": "On compounds with a large volume per atom in our tests, it missed measured formation enthalpies by 0.06 eV per atom and volumes by 1.7% on average. Its competing phases and elements may have used any of our builds. Put on one zero, their energies agreed within 0.13 meV per atom in nine of ten, but about one magnetic run in fifty ended in another state."}}, "run_times": {"relaxation_and_ground_state": ["The learned potential PET-MAD, first guess at the structure, which DFT may not use (9 atoms): 14 s on 4 vCPUs (AMD EPYC).", "r²SCAN+rVV10 single point, 2 runs (9 atoms): 9 s (150 k-points) and 21 s (4×4×4 k-mesh, spin-polarised) on 4 vCPUs (Intel Xeon).", "r²SCAN+rVV10 relaxation (9 atoms, 4×4×4 k-mesh, 7 steps): 16 s on 4 vCPUs (Intel Xeon).", "r²SCAN+rVV10 single point with band energies, 2 runs (9 atoms, 4×4×4 k-mesh): 13 s (bands at 13 k-points) and 17 s (bands at 36 k-points) on 4 vCPUs (Intel Xeon).", "Together these used 6.0 vCPU-minutes."]}}